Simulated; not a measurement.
{"formula": "La2Au5Si3", "space_group": "Ibam", "property": "Bader charges", "method": {"name": "r²SCAN, with Bader's analysis of the density", "program": "our DFT code", "known_error": "In our tests on over 100 crystals, our DFT code's and VASP's mean charges of an element differed by 0.01 e in the median, and by about 0.3 e at most, in perchlorates, where our DFT code's match a calculation with all the electrons."}, "notes": ["Sites are numbered by element in the order of the structure's list, and are given only where an element's atoms differ by 0.05 e or more.", "A Bader charge is not an oxidation state: in a salt it's usually smaller, and in an alloy it also counts how the atoms share the space.", "Our own script averages the atoms' charges, and gives any maximum of the density on a bond between two like atoms of a non-metal or metalloid to those atoms.", "Electrons between the atoms, as in an electride, count as an atom's unless the density has a maximum there.", "The values leave out spin–orbit coupling."], "values": {"mean_charges_e": {"La": 1.68, "Au": -0.95, "Si": 0.46}, "charges_of_unlike_sites_e": {"Au1": -0.84, "Au2": -0.77, "Au3": -1.18}, "mean_basin_volumes_Å3": {"La": 21.6, "Au": 23.1, "Si": 14.9}}, "structure": {"cell": {"a": 10.16, "b": 12.805, "c": 6.247}, "sites": [["La", "8j", 0.2416, 0.3713, 0], ["Au", "4a", 0, 0, 0.25], ["Au", "8g", 0, 0.2309, 0.25], ["Au", "8j", 0.1263, 0.6145, 0], ["Si", "4b", 0.5, 0, 0.25], ["Si", "8j", 0.1352, 0.1204, 0]], "relaxed_in": "r²SCAN", "starting_structure": "a calculated one from the Alexandria database"}, "ground_state": {"method": "r²SCAN", "program": "our DFT code", "energy_above_hull_meV_per_atom": 4, "magnetic_order": "none"}, "run_times": {"this_property": ["Our DFT code, r²SCAN single point with Bader charges (20 atoms, 256 k-points): 32 s on 16 vCPUs (AMD EPYC)."]}}